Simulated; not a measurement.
{"formula": "ZrTiPt2Sn2", "space_group": "Pm", "property": "refractive index and optical absorption", "method": {"name": "r²SCAN by independent particles, moved to HSE06's gap, without excitons, local fields, phonons or spin–orbit coupling", "program": "dft", "known_error": "In our tests on 54 crystals with direct gaps over 1.2 eV, it missed the refractive index measured below the gap by 3% on average, while Abbe numbers were about a quarter too high, and absorption near the edge was often only half the measured."}, "notes": ["If p, d or f levels of Pt form a band edge, spin–orbit coupling mixes them, which can brighten a weak or forbidden transition, though not one that parity forbids.", "The onsets share the error of HSE06's gap. In our tests on nine compounds of Pd, Pt or Ir without moments, none an oxide, fluoride or chloride, HSE06 missed the measured gap by 0.3 eV on average, either way.", "The remaining notes are on the crystal's structure and ground state.", "In an intermetallic compound, boride, carbide or silicide of a transition metal, the gap in r²SCAN can be too wide as well as too narrow.", "With spin–orbit coupling a gap in r²SCAN is usually too narrow, so it needn't be nearer the real one than the gap without."], "caution": "Some of these results are doubtful; see the notes after them.", "values": {"refractive_index_at_long_wavelengths": 4.05, "electronic_permittivity": 16.4, "refractive_index_at_589_nm": 6.21, "refractive_index_at_589_nm_by_polarisation": {"at 41° from c": 6.13, "at 22° from a": 6.24, "along b": 6.26}, "birefringence_at_long_wavelengths": 0.01, "birefringence_at_589_nm": 0.131, "abbe_number": null, "onset_of_direct_absorption_at_1_per_μm_eV": 1.78, "onset_above_band_gap_eV": 0.49, "onset_of_direct_absorption_at_10_per_μm_eV": 2.06, "direct_absorption_at_589_nm_per_μm": 14, "efficiency_of_an_ideal_solar_cell_0.5_μm_thick_by_direct_absorption_percent": 19.5}, "structure": {"cell": {"a": 8.89, "b": 4.446, "c": 13.334, "beta": 109.46}, "sites": [["Zr", "1a", 0, 0, 0], ["Zr", "1a", 0.2504, 0, 0.4985], ["Zr", "1a", 0.5012, 0, 0], ["Zr", "1b", 0.1243, 0.5, 0.7481], ["Ti", "1a", 0.7479, 0, 0.4967], ["Ti", "1b", 0.3761, 0.5, 0.2499], ["Ti", "1b", 0.6243, 0.5, 0.7466], ["Ti", "1b", 0.8748, 0.5, 0.2501], ["Pt", "1a", 0.1865, 0, 0.8741], ["Pt", "1a", 0.4402, 0, 0.3715], ["Pt", "1a", 0.6869, 0, 0.8699], ["Pt", "1a", 0.9328, 0, 0.3727], ["Pt", "1b", 0.0639, 0.5, 0.1298], ["Pt", "1b", 0.3182, 0.5, 0.6244], ["Pt", "1b", 0.5666, 0.5, 0.1292], ["Pt", "1b", 0.8064, 0.5, 0.6199], ["Sn", "1a", 0.1257, 0, 0.2513], ["Sn", "1a", 0.3787, 0, 0.7488], ["Sn", "1a", 0.6263, 0, 0.2508], ["Sn", "1a", 0.8686, 0, 0.7438], ["Sn", "1b", 0.2522, 0.5, 0.0038], ["Sn", "1b", 0.5019, 0.5, 0.4954], ["Sn", "1b", 0.7503, 0.5, 0.9988], ["Sn", "1b", 0.9948, 0.5, 0.4965]], "relaxed_in": "r²SCAN", "starting_structure": "a calculated one from the Open Quantum Materials Database"}, "ground_state": {"method": "r²SCAN", "program": "dft", "energy_above_hull_meV_per_atom": 12, "magnetic_order": "none"}, "notes_on_the_results": {"notes": ["Every transition is moved up by 0.23 eV, which makes the least direct gap 1.30 eV, as in HSE06. That is also its band gap, to within 0.02 eV.", "The transition across r²SCAN's least direct gap, at Γ, is forbidden or nearly so: its Kane energy 2|p|²/m is under 0.01 eV. The first transition at that point whose mean Kane energy is 1 eV or more lies 0.95 eV higher.", "Direct absorption that is under 1 per μm, but can still matter in a thick piece, begins at the least direct gap of 1.30 eV.", "The polarisations' onsets lie close together: their spread, from where one reaches 1 per μm to where all do, is 0.03 eV.", "Up to 8 eV, the mean ε₂, smoothed by 0.1 eV, has a peak of 38 at 2.4 eV.", "Light of 589 nm lies above the direct gap, so the index there is the real part of a complex one, which we haven't tested and which can change fast with the wavelength. The mean index doesn't rise from 656 nm to 486, where it is 5.42 and 4.33, so it has no Abbe number.", "Sunlight (AM1.5G) offers 36.0 mA/cm² above the band gap of 1.29 eV, of which a film 500 nm thick on a mirror, with no reflection at its front, absorbs 21.5. With only the radiative loss of a perfect absorber with that gap, a film's efficiency would be 19.5%.", "Spin–orbit coupling, which is left out, narrows the least direct gap by 0.07 eV, and may move the onsets by as much.", "The remaining notes are on the crystal's structure and ground state.", "The ground state's band edges weren't searched for again with spin–orbit coupling, so its gap with that may be too wide."]}, "run_times": {"this_property": ["HSE06 single point with band energies (24 atoms, 36 k-points, bands at 7 k-points): 83 s on 32 vCPUs (AMD EPYC).", "r²SCAN single point with independent-particle optics (24 atoms, 48 k-points, 24-point k-mesh for the optics, 351 bands, k·p interpolation between the k-points): 1.8 min on 16 vCPUs (AMD EPYC).", "r²SCAN single point with independent-particle optics (24 atoms, 48 k-points, 1 k-point for the optics, 114 empty bands): 81 s on 16 vCPUs (AMD EPYC).", "Together these used 94 vCPU-minutes."]}}